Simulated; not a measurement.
{"formula": "C4H16Br6N2Sn", "space_group": "Pnnm", "property": "relaxed structure and formation energy", "method": {"name": "r²SCAN+rVV10", "program": "dft", "known_error": "On molecular and organic crystals with hydrogen in our tests, none with a Hubbard U, it put 14 formation energies 0.1 eV per atom below their measured enthalpies, and made volumes 5% too small, on average. Its competing phases and elements may have used any of our builds. Put on one zero, their energies agreed within 0.13 meV per atom in nine of ten, but about one magnetic run in fifty ended in another state."}, "notes": ["The values with spin–orbit coupling rest on a further run, with no atom moved. All the others leave it out.", "The hull is built from a list of measured and predicted phases of these elements, in the same method. Most of those were relaxed by a learned potential and then loosely by DFT, which in a few left the potential's cell as it was.", "The formation energy leaves out zero-point energy, which matters with so much hydrogen, and in our tests those of compounds rich in N–H bonds lay 0.06 to 0.19 eV per atom below their measured enthalpies.", "The cohesive energy is relative to free atoms, and not to free molecules.", "An organic compound can lie far above the hull and still keep, since its bonds change only over high barriers.", "The groups are judged by their atoms' distances, and leave out bonds to metals.", "A label such as H1 counts that element's sites, in the structure's order.", "Our list of phases has no other structure of this formula, so none was compared.", "In a crystal of molecules, the gap in r²SCAN+rVV10 was typically 35 to 45% narrower than by G₀W₀ in our tests."], "values": {"formation_energy_eV_per_atom": -0.419, "energy_above_hull_meV_per_atom": 61, "cohesive_energy_eV_per_atom": 3.53, "band_gap_eV": 2.12, "gap_is_direct": true, "least_direct_gap_eV": 2.12, "density_g_per_cm3": 2.81, "volume_Å3_per_atom": 14.06, "magnetic_order": "none", "formation_energy_with_spin_orbit_eV_per_atom": -0.418, "band_gap_with_spin_orbit_eV": 2.09, "least_direct_gap_with_spin_orbit_eV": 2.09, "covalent_groups_of_non_metals_per_formula_unit": {"C2H8N": 2}, "dimensions_of_bonding": 0, "is_polar": false, "nearest_neighbours_Å": {"N–H": 1.03, "H–C": 1.08, "Sn–Br": 2.62}, "neighbours": {"N": "2 H at 1.03 Å (105° apart) and 2 C at 1.48 Å (C–N–C 113°)", "H1, H2, H3 and H5": "1 C at 1.08 to 1.09 Å", "H4": "1 N at 1.03 Å, facing 1 Br at 2.64 Å (N–H···Br 138°)", "Sn": "6 Br at 2.62 Å [SnBr₆ octahedron]", "C1 and C2": "3 H at 1.08 to 1.09 Å and 1 N at 1.48 Å", "Br1 and Br2": "1 Sn at 2.62 Å"}, "lowest_mixture_of_other_formulas": [{"formula": "(NH4)2SnBr6", "space_group": "Fm-3m", "share_of_atoms": 0.586, "formation_energy_eV_per_atom": -0.666, "structure_is_from": "OQMD"}, {"formula": "CH4", "space_group": "I-43m", "share_of_atoms": 0.345, "formation_energy_eV_per_atom": -0.258, "structure_is_from": "the Materials Project"}, {"formula": "C", "share_of_atoms": 0.069}], "energy_above_that_mixture_meV_per_atom": 61}, "structure": {"cell": {"a": 7.461, "b": 14.633, "c": 7.469}, "sites": [["N", "4g", 0.3188, 0.3668, 0], ["H", "4g", 0.0628, 0.4266, 0], ["H", "4g", 0.445, 0.7105, 0], ["H", "8h", 0.0806, 0.3213, 0.1195], ["H", "8h", 0.1417, 0.9044, 0.3907], ["H", "8h", 0.1286, 0.7397, 0.3809], ["Sn", "2a", 0, 0, 0], ["C", "4g", 0.1207, 0.3585, 0], ["C", "4g", 0.4117, 0.2772, 0], ["Br", "4g", 0.1856, 0.848, 0], ["Br", "8h", 0.21, 0.0664, 0.2495]], "relaxed_in": "r²SCAN+rVV10", "before_relaxation": {"source": "a calculated one from the Materials Project", "space_group": "Pnnm", "cell": {"a": 7.777, "b": 15.14, "c": 7.742}, "sites": [["N", "4g", 0.3181, 0.3643, 0], ["H", "4g", 0.081, 0.432, 0], ["H", "4g", 0.4629, 0.7181, 0], ["H", "8h", 0.0814, 0.3295, 0.116], ["H", "8h", 0.1384, 0.8995, 0.3937], ["H", "8h", 0.1456, 0.7391, 0.3845], ["Sn", "2a", 0, 0, 0], ["C", "4g", 0.1263, 0.3637, 0], ["C", "4g", 0.3971, 0.2746, 0], ["Br", "4g", 0.1833, 0.8521, 0], ["Br", "8h", 0.1995, 0.0659, 0.247]]}}, "notes_on_the_results": {"notes": ["DFT reaches this structure both by itself and after a learned potential has taken the relaxation's first steps. No distortion of lower symmetry was looked for, except any that an order of spins or orbitals brings, so the crystal may be unstable against one.", "The strongest bonds, judged by their lengths, form separate C₂H₈N and SnBr₆ groups, and the shortest contact between those is H–H at 2.34 Å. That joins two of one kind of part, and not parts of different kinds. Between atoms other than H it is N–Br at 3.48 Å.", "The formation energy is relative to N₂ molecules, H₂ molecules, grey Sn, graphite and solid Br₂.", "The relaxed crystal is itself among the listed phases, one from the Materials Project, and the Materials Project or the COD lists a sample in its space group.", "No moments survive from a start with parallel spins.", "The band gap is direct, at Γ."]}, "run_times": {"relaxation_and_ground_state": ["The learned potential PET-MAD, first guess at the structure, which DFT may not use (58 atoms): 23 s on 4 vCPUs (AMD EPYC).", "r²SCAN+rVV10 single point, 2 runs (58 atoms, 18 k-points, spin-polarised): 14 to 16 s each on 16 vCPUs (AMD EPYC).", "r²SCAN+rVV10 single point (58 atoms, 8 k-points): 18 s on 4 vCPUs (AMD EPYC).", "r²SCAN+rVV10 relaxation, 5 runs (58 atoms): from 11 s (18 k-points, 2 steps) to 26 s (18 k-points, 9 steps) on 16 vCPUs, summing to 95 s.", "r²SCAN+rVV10 single point with band energies, 2 runs (58 atoms, 18 k-points): 10 s (bands at 4 k-points) and 17 s (bands at 22 k-points) on 16 vCPUs.", "r²SCAN+rVV10+SOC single point with band energies (58 atoms, 8 k-points, bands at 10 k-points): 18 s on 16 vCPUs (AMD EPYC).", "Together these used 48 vCPU-minutes."]}}